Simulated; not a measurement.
{"formula": "Ba2HfTiO6", "space_group": "Fm-3m", "property": "band gap", "method": {"name": "HSE06, without phonons or spin–orbit coupling, but for the values that name the coupling", "program": "dft", "known_error": "In our tests on 25 oxides of early transition metals to which it gave 2 to 4 eV, HSE06 missed the measured gap, mostly an edge of absorption, by 0.4 eV on average, and was usually too wide."}, "notes": ["The change that spin–orbit coupling makes to the gap is from HSE06 made self-consistent with it."], "structure": {"cell": {"a": 8.164}, "sites": [["Ba", "8c", 0.25, 0.25, 0.25], ["Hf", "4a", 0, 0, 0], ["Ti", "4b", 0.5, 0.5, 0.5], ["O", "24e", 0.2563, 0, 0]], "relaxed_in": "r²SCAN", "starting_structure": "a calculated one from the Alexandria database"}, "values": {"band_gap_eV": 3.99, "gap_type": "direct", "valence_top_at": "Γ", "conduction_bottom_at": "Γ", "least_direct_gap_eV": 3.99, "band_gap_with_spin_orbit_eV": 3.96, "least_direct_gap_with_spin_orbit_eV": 3.96}, "measured": ["Measured on BaHf0.5Ti0.5O3 (alloy, amorphous): optical gap 4.6 eV (film, direct allowed transition fit, spectroscopic ellipsometry).", "Measured on BaHf0.5Ti0.5O3 (alloy, amorphous): optical gap 4.6 eV (film, spectroscopic ellipsometry)."], "ground_state": {"method": "r²SCAN", "program": "dft", "energy_above_hull_meV_per_atom": 5, "band_gap_eV": 2.9, "band_gap_with_spin_orbit_eV": 2.87, "magnetic_order": "none"}, "run_times": {"this_property": ["HSE06 single point, 2 runs (10 atoms): 6 s (3×3×3 k-mesh) and 7 s (4×4×4 k-mesh) on 16 vCPUs (AMD EPYC).", "HSE06+SOC single point (10 atoms, 3×3×3 k-mesh): 30 s on 16 vCPUs (AMD EPYC).", "Together these used 11 vCPU-minutes."]}}